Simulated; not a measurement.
{"formula": "BaPd", "space_group": "P6_3/mmc", "property": "plasma frequency and Fermi velocity", "method": {"name": "r²SCAN", "program": "The DFT code and BoltzTraP2 26.3.1", "known_error": "In our tests on 28 metals, its plasma frequencies missed the measured ones by 13% in the median and were mostly too high, most of all in the magnets Fe and FeSn, at 1.7 and 2.6 times the measured."}, "notes": ["BoltzTraP2 interpolated the bands from 2159 irreducible k-points. The sums over the Fermi surface are at 300 K, without spin–orbit coupling. The plasma frequency is Drude's, unscreened. All electrons are taken to have one mean free path λ, which isn't calculated. Correlations that make electrons heavier are left out."], "structure": {"cell": {"a": 5.1, "c": 5.528}, "sites": [["Ba", "2c", "1/3", "2/3", 0.25], ["Pd", "2a", 0, 0, 0]], "relaxed_in": "r²SCAN", "starting_structure": "a calculated one from the Materials Project"}, "values": {"plasma_frequency_eV": 1.95, "rms_fermi_velocity_1e5_m_per_s": 4.43, "resistivity_times_mean_free_path_1e-16_ohm_m2": 61.9, "lowest_plasma_frequency_eV": 1.73, "highest_plasma_frequency_eV": 2.05, "resistivity_times_mean_free_path_along_best_axis_1e-16_ohm_m2": 54.3, "resistivity_times_mean_free_path_along_worst_axis_1e-16_ohm_m2": 85.8}, "ground_state": {"method": "r²SCAN", "program": "dft", "energy_above_hull_meV_per_atom": 0, "magnetic_order": "none"}, "notes_on_the_results": {"notes": ["The plasma frequency is 2.05 eV in the ab plane and 1.73 along c, with a root mean square of 1.95. On their own k-mesh, these sums have 0.23 states per eV and atom at the Fermi level.", "The resistivity times λ is 54.3 × 10⁻¹⁶ Ω m² in the ab plane and 85.8 along c, with a harmonic mean of 61.9."]}, "run_times": {"this_property": ["r²SCAN single point with band energies, 7 runs (4 atoms, 448 k-points): from 8 s (bands at 60 k-points) to 16 s (bands at 320 k-points) on 4 vCPUs (AMD EPYC), summing to 90 s.", "r²SCAN single point with band energies, 2 runs (4 atoms, 448 k-points): 8 s (bands at 910 k-points) and 15 s (bands at 2,159 k-points) on 16 vCPUs (AMD EPYC).", "BoltzTraP2, band interpolation and Boltzmann transport, 5 runs (4 atoms, 3 bands): from 5 s (60 irreducible k-points) to 30 s (2,159 irreducible k-points) on 4 vCPUs (AMD EPYC), summing to 53 s.", "Together these used 16 vCPU-minutes."]}}